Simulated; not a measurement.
{"formula": "SrCaIn4O8", "space_group": "R3m", "property": "lattice thermal conductivity", "of": {"temperature_K": 600}, "method": {"name": "the phonons' Boltzmann equation with three-phonon, four-phonon and isotope scattering, and wave-like tunnelling between branches, on forces from r²SCAN", "program": "The DFT code, phono3py 4.13 and FourPhonon 1.3, with our own scripts for the force constants", "known_error": "In our test of r²SCAN near 300 K on 7 crystals with such strongly damped phonons, it was typically a factor of 1.4 from the measured value, and mostly too low."}, "notes": ["The crystal is taken as perfectly ordered, and any mixing of its elements on one kind of site, as in a solid solution, would usually lower the conductivity, and greatly if their masses differ widely.", "The conductivity is a mean over directions, for the perfect lattice as it is at 0 K, whether or not that survives to this temperature.", "The force constants were fitted to the forces in 100 randomly displaced supercells, with Born charges found by perturbation theory with r²SCAN.", "The strongest bonds set the cubic forces' share, which says little of a loosely held atom.", "The carriers' medians are weighted by the heat that each mode carries, and that of the free path needn't be the product of the other two. These medians follow whichever modes still carry the heat, so more scattering can raise them.", "Branches are counted from the lowest at each wavevector.", "The phonons' mesh has 729 wavevectors, and a listed mode's share of the heat is that of all its equivalent wavevectors together. The modes nearest Γ also stand for the longer waves that the mesh misses, so their shares, and those of the lowest frequencies, depend on the mesh.", "Tunnelling between branches is in the conductivity, and is left out of the shares of the heat and of the medians.", "An element's sites are numbered in the order in which the structure lists them.", "Wavevectors q are in the reciprocal axes of the conventional cell.", "The remaining notes are on the crystal's structure and ground state.", "The gap of an oxide of Zn, Cd, In or tetravalent Sn in r²SCAN is often half the real one."], "caution": "Some of these results are doubtful; see the notes after them.", "structure": {"cell": {"a": 6.607, "c": 16.298}, "sites": [["Sr", "3a", 0, 0, 0], ["Ca", "3a", 0, 0, 0.3765], ["In", "3a", 0, 0, 0.7591], ["In", "9b", 0.1633, 0.8367, 0.2121], ["O", "3a", 0, 0, 0.1429], ["O", "3a", 0, 0, 0.6235], ["O", "9b", 0.1592, 0.8408, 0.4697], ["O", "9b", 0.1865, 0.8135, 0.9494]], "relaxed_in": "r²SCAN", "starting_structure": "a calculated one from the Alexandria database"}, "values": {"conductivity_W_per_m_K": 2.9, "conductivity_by_axis_W_per_m_K": {"a": 3.0, "b": 3.0, "c": 2.8}, "isotopically_pure_conductivity_W_per_m_K": 2.9, "conductivity_in_100_nm_grains_W_per_m_K": 2.2, "conductivity_by_axis_within_one_100_nm_grain_W_per_m_K": {"a": 2.2, "b": 2.2, "c": 2.1}, "frequency_below_which_heat_is_carried_in_100_nm_grains_cm-1": {"50%": 55, "90%": 168}, "percent_of_heat_by_the_lowest_three_branches_in_100_nm_grains": 73, "lattice_thermal_diffusivity_mm2_per_s": 1.1, "isochoric_heat_capacity_MJ_per_m3_K": 2.67, "heat_carriers": {"median_free_path_nm": 30, "median_speed_km_per_s": 2.5, "median_lifetime_ps": 9.6, "percent_of_heat_capacity_that_carries_half_the_heat": 0.5}, "frequency_below_which_heat_is_carried_cm-1": {"50%": 48, "90%": 146}, "percent_of_heat_by_frequency_cm-1": {"0 to 25": 13, "25 to 50": 42, "50 to 75": 21, "75 to 100": 7, "100 to 125": 4, "125 to 150": 4, "150 to 175": 2, "175 to 200": 1, "200 to 225": 1, "over 225": 4}, "percent_of_heat_by_branch": {"1": 21, "2": 32, "3": 27, "4": 1, "5": 2, "6": 2, "7 to 42": 14}, "modes_that_carry_the_most_heat": [{"branch": 3, "at": "q = (1/9, 0, 0)", "equivalent_wavevectors": 6, "frequency_cm-1": 37, "speed_km_per_s": 5.7, "lifetime_ps": 24, "percent_of_heat": 8.9}, {"branch": 2, "at": "q = (1/9, 0, 0)", "equivalent_wavevectors": 6, "frequency_cm-1": 17, "speed_km_per_s": 2.7, "lifetime_ps": 57, "percent_of_heat": 4.7}, {"branch": 1, "at": "q = (1/9, 0, 0)", "equivalent_wavevectors": 6, "frequency_cm-1": 14, "speed_km_per_s": 2.4, "lifetime_ps": 60, "percent_of_heat": 3.9}, {"branch": 3, "at": "q = (1/9, 0, 1/3)", "equivalent_wavevectors": 6, "frequency_cm-1": 51, "speed_km_per_s": 5.2, "lifetime_ps": 11, "percent_of_heat": 3.3}, {"branch": 3, "at": "q = (0, 0, 1/3)", "equivalent_wavevectors": 2, "frequency_cm-1": 39, "speed_km_per_s": 5.6, "lifetime_ps": 20, "percent_of_heat": 2.9}, {"branch": 2, "at": "q = (1/9, 0, 1/3)", "equivalent_wavevectors": 6, "frequency_cm-1": 27, "speed_km_per_s": 3.0, "lifetime_ps": 30, "percent_of_heat": 2.9}, {"branch": 3, "at": "q = (0, 1/9, 1/3)", "equivalent_wavevectors": 6, "frequency_cm-1": 49, "speed_km_per_s": 5.1, "lifetime_ps": 9.7, "percent_of_heat": 2.7}, {"branch": 2, "at": "q = (0, 1/9, 1/3)", "equivalent_wavevectors": 6, "frequency_cm-1": 27, "speed_km_per_s": 2.8, "lifetime_ps": 27, "percent_of_heat": 2.3}], "heat_capacity_weighted_anharmonic_linewidth_percent_of_frequency": 4.5, "cubic_forces_at_classical_thermal_displacements_percent_of_harmonic": 26, "four_phonon_percent_of_heat_carrying_phonons_scattering": 9, "tunnelling_percent_of_conductivity": 16}, "ground_state": {"method": "r²SCAN", "program": "dft", "energy_above_hull_meV_per_atom": 104, "magnetic_order": "none"}, "notes_on_the_results": {"notes": ["The conductivity would be 8% higher without four-phonon scattering, and 1% lower in the relaxation-time approximation.", "Our own correction for the longest sound waves, which phono3py's mesh samples poorly, gives 13% of the conductivity.", "The grains' walls are taken to scatter every phonon. The conductivity in grains includes 0.46 W/(m K) of tunnelling, which was calculated again with the walls' scattering added to the modes' widths. The values by axis within one grain include tunnelling.", "Tunnelling isn't calculated again for the mean values without four-phonon scattering and with one isotope of each element, but is held at 0.46 W/(m K).", "By the fitted force constants, the lowest optical mode at Γ is 86 cm⁻¹, moving the atoms mostly perpendicular to c, with 90% of its kinetic energy on In (90% on In2); and the lowest mode of the waves that double the cell, at q = (0, 0, 3/2), is 51 cm⁻¹, moving the atoms mostly perpendicular to c, with 68% of its kinetic energy on In (64% on In2), 16% on O and 15% on Sr. A mode can be low because its atoms are heavy, so these shares needn't show which atom is held most loosely.", "At 600 K its phonons are strongly damped. Heat then also shifts their frequencies, which is left out, and can change the value by a third or more.", "A separate calculation of its harmonic spectrum, by frozen waves, found no imaginary mode at its own wavevectors."]}, "run_times": {"this_property": ["Drawing of randomly displaced supercells: 2 s on 4 vCPUs (AMD EPYC).", "r²SCAN single point, 102 runs: from 5 s (42 atoms, 12 k-points) to 45 s (70 atoms, 12 k-points) on 16 vCPUs, summing to 33 min.", "r²SCAN single point, 2 runs (42 atoms, 9 k-points): 31 to 33 s each on 4 vCPUs (Intel Xeon).", "r²SCAN DFPT permittivity and Born charges with their ground state (14 atoms, 5×5×5 k-mesh, further k-points of its own for the field's response): 53 s on 16 vCPUs (Intel Xeon).", "phono3py and FourPhonon, phonon Boltzmann transport with three-phonon scattering and randomly sampled four-phonon processes, after a fit of force constants to given forces (14 atoms, 729 three-phonon q-points): 5.7 min on 16 vCPUs (AMD EPYC).", "Together these used 11 vCPU-hours."]}}